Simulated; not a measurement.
{"formula": "Li2SiO3", "space_group": "Cmc2_1", "property": "an insulator's quasiparticle gap, as photoemission measures it", "method": {"name": "a repeat of G₀W₀, starting from the crystal as relaxed in r²SCAN", "program": "VASP 6.6.1", "settings": {"start": "r²SCAN"}, "as_run": ["G₀W₀ was repeated only on a coarser k-mesh and with the smaller bases, with no estimate of the repeat's own error. The corrections for finer meshes and for the largest basis are our DFT code's in both results, and are unchecked."], "by_quantity": ["band gap, least direct gap: G₀W₀ from r²SCAN"], "the_first_calculation_in_general": "One step of many-body perturbation theory corrects a starting functional's band edges for screened exchange and correlation. Excitons, phonons and spin–orbit coupling, which usually lower absorption edges, are left out. Started from r²SCAN it averaged 0.1 eV above 24 simple solids' measured gaps, and started from HSE06 0.3, scattering by 0.2. From r²SCAN, shallow filled d levels left gaps too narrow, by 1.4 eV in CuCl and 0.5 in ZnO, probably partly because our basis is incomplete. Our DFT code calculates the quasiparticle levels. Our own scripts extrapolate them in plane waves and k-points, interpolate the corrections onto the crystal's denser bands, and for heavy atoms may estimate spin–orbit coupling from its effect in r²SCAN."}, "notes": ["VASP repeated G₀W₀ from r²SCAN on the ground state's structure, with its own PAW files, on 32 k-points. VASP also repeated the runs that extrapolate the basis, up to a cutoff of 165 eV in the screening, on a coarse mesh. The corrections for finer meshes and higher cutoffs are our DFT code's."], "caution": "Some of these results are doubtful; see the notes after them.", "structure": {"cell": {"a": 9.354, "b": 5.364, "c": 4.665}, "sites": [["Li", "8b", 0.1741, 0.1562, 0], ["Si", "4a", 0, 0.3282, 0.4959], ["O", "4a", 0, 0.3844, 0.8503], ["O", "8b", 0.1452, 0.1902, 0.4127]], "relaxed_in": "r²SCAN", "starting_structure": "a measured one from the Crystallography Open Database"}, "values": {"band_gap_by_G₀W₀_from_r²SCAN_in_eV": 8.96, "least_direct_gap_by_G₀W₀_from_r²SCAN_in_eV": 9.32, "excess_of_the_least_direct_gap_over_the_band_gap_by_G₀W₀_from_r²SCAN_in_eV": 0.36}, "notes_on_the_results": {"notes": ["Band gap by G₀W₀: 8.96 eV with VASP's runs in place of those of our DFT code, against 8.99 from our DFT code alone. The least direct gap is 9.32 eV, against 9.34.", "G₀W₀ was repeated only on a coarser k-mesh and with the smaller bases, with no estimate of the repeat's own error. The corrections for finer meshes and for the largest basis are our DFT code's in both results, and are unchecked."]}, "run_times": {"this_calculation": ["VASP, G₀W₀@r²SCAN quasiparticle energies with their ground state, 4 runs (12 atoms): from 2.3 min (2×2×2 k-mesh, 320 bands, 105 eV screening cutoff) to 8.0 min (32 k-points, 288 bands, 100 eV screening cutoff) on 16 vCPUs (AMD EPYC), summing to 18 min."]}}